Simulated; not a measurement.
{"series": "Dopants on 1.39% of the Al sites of AlN (6.7×10²⁰ cm⁻³)", "what_changes": "the dopant", "about": "These values are gathered from the members' own records, and the series may have further members that aren't given here. A pair of members is compared in the methods that have both. The methods disagree on it if two put it in opposite orders, each by more than any stated margin, and it's otherwise too close to tell if one is within that margin. Signs are counted likewise. A percentage is null where the mean size is within the margin. Agreement between methods doesn't show that they're right.", "quantities": [{"quantity": "free electrons for each dopant, with holes negative", "methods_and_checks": ["Plane-wave PAW calculations in VASP 6.6.1 (our patched build) of ordered supercells with the undoped lattice, on r²SCAN's structures (with rVV10 in a layered host), with no spin–orbit coupling. Our own script unfolds their bands onto the host's."], "members": [{"member": "C", "note": "It lowers its site's symmetry to the point group m. Another site or form lies close, and the other methods might prefer it. In r²SCAN, TASK and LAK it has a moment. In r²SCAN a band edge isn't well defined. In TASK and LAK other states lie between the host's edges, so the cell's own gap is narrower.", "r²SCAN": 0.0, "TASK": 0.0, "LAK": 0.0}, {"member": "Si", "note": "It lowers its site's symmetry to the point group m. Another site or form lies close, and the other methods might prefer it. In r²SCAN, TASK and LAK it has a moment. In r²SCAN, TASK and LAK other states lie between the host's edges, so the cell's own gap is narrower.", "r²SCAN": 0.0, "TASK": 0.0, "LAK": 0.0}, {"member": "Ge", "note": "In r²SCAN, TASK and LAK it has a moment. In r²SCAN, TASK and LAK a band edge isn't well defined.", "r²SCAN": 0.0, "TASK": 0.0, "LAK": 0.0}, {"member": "Sn", "note": "In r²SCAN, TASK and LAK it has a moment. In r²SCAN, TASK and LAK a band edge isn't well defined.", "r²SCAN": 0.0, "TASK": 0.0, "LAK": 0.0}], "agreement": {"margin": 0.15, "all methods": {"on_each_member's_sign": {"agree": 0, "disagree": 0, "too_close_to_tell": 4}, "on_each_pair's_order": {"agree": 0, "disagree": 0, "too_close_to_tell": 6}}, "TASK against r²SCAN": {"on_each_member's_sign": {"agree": 0, "disagree": 0, "too_close_to_tell": 4}, "on_each_pair's_order": {"agree": 0, "disagree": 0, "too_close_to_tell": 6}, "mean_difference": 0.0, "mean_absolute_difference_as_percent_of_the_mean_size": null, "mean_absolute_difference_in_changes_between_members_as_percent_of_their_mean_size": null}, "LAK against r²SCAN": {"on_each_member's_sign": {"agree": 0, "disagree": 0, "too_close_to_tell": 4}, "on_each_pair's_order": {"agree": 0, "disagree": 0, "too_close_to_tell": 6}, "mean_difference": 0.0, "mean_absolute_difference_as_percent_of_the_mean_size": null, "mean_absolute_difference_in_changes_between_members_as_percent_of_their_mean_size": null}}}, {"quantity": "the gap between the cell's own filled and empty bands, at the undoped lattice, in eV", "methods_and_checks": ["Plane-wave PAW calculations in VASP 6.6.1 (our patched build) of ordered supercells with the undoped lattice, on r²SCAN's structures (with rVV10 in a layered host), with no spin–orbit coupling. Our own script unfolds their bands onto the host's. It's over the k-points that were run, and counts the dopant's own bands. It's negative where they overlap, and isn't given where the carriers are clearly free or a band is partly filled."], "members": [{"member": "C", "note": "It lowers its site's symmetry to the point group m. Another site or form lies close, and the other methods might prefer it. In r²SCAN, TASK and LAK it has a moment. In r²SCAN a band edge isn't well defined. In TASK and LAK other states lie between the host's edges, so the cell's own gap is narrower.", "r²SCAN": 2.06, "TASK": 2.38, "LAK": 2.326}, {"member": "Si", "note": "It lowers its site's symmetry to the point group m. Another site or form lies close, and the other methods might prefer it. In r²SCAN, TASK and LAK it has a moment. In r²SCAN, TASK and LAK other states lie between the host's edges, so the cell's own gap is narrower.", "r²SCAN": 0.678, "TASK": 1.219, "LAK": 1.063}, {"member": "Ge", "note": "In r²SCAN, TASK and LAK it has a moment. In r²SCAN, TASK and LAK a band edge isn't well defined.", "r²SCAN": 0.551, "TASK": 0.861, "LAK": 0.888}, {"member": "Sn", "note": "In r²SCAN, TASK and LAK it has a moment. In r²SCAN, TASK and LAK a band edge isn't well defined.", "r²SCAN": 0.583, "TASK": 0.837, "LAK": 0.939}], "agreement": {"margin": 0.01, "all methods": {"on_each_member's_sign": {"agree": 4, "disagree": 0}, "on_each_pair's_order": {"agree": 5, "disagree": 1}}, "TASK against r²SCAN": {"on_each_member's_sign": {"agree": 4, "disagree": 0}, "on_each_pair's_order": {"agree": 5, "disagree": 1}, "mean_difference": 0.356, "mean_absolute_difference_as_percent_of_the_mean_size": 36.8, "mean_absolute_difference_in_changes_between_members_as_percent_of_their_mean_size": 18.8}, "LAK against r²SCAN": {"on_each_member's_sign": {"agree": 4, "disagree": 0}, "on_each_pair's_order": {"agree": 6, "disagree": 0}, "mean_difference": 0.336, "mean_absolute_difference_as_percent_of_the_mean_size": 34.7, "mean_absolute_difference_in_changes_between_members_as_percent_of_their_mean_size": 8.1}}}, {"quantity": "the change in the gap between the host's band edges, at the undoped lattice, in eV", "methods_and_checks": ["Plane-wave PAW calculations in VASP 6.6.1 (our patched build) of ordered supercells with the undoped lattice, on r²SCAN's structures (with rVV10 in a layered host), with no spin–orbit coupling. Our own script unfolds their bands onto the host's. None of these functionals has the carriers' dynamical screening, which narrows a real doped crystal's gap, and only the hybrid has part of their exchange. The gap's narrowing by carriers missed our check: for Si in β-Ga₂O₃ and Zn in GaAs, HSE06 gave only about 12% of that inferred from measurements, and the meta-GGAs about 5%. For 11 isovalent dopants in tetrahedral hosts and In₂O₃, HSE06's change of gap, with the lattice free, always had the measured sign, and a median error of 0.02 eV, or 18% (15 to 34% in the meta-GGAs). It missed our check on the differences between one host's dopants. The array's shape matters. For 147 dopants in two shapes of cell, scaled to one concentration, r²SCAN's change of gap differed by a median of 0.012 eV (28% of it), and for one in ten by over 0.04 eV, or more than its own size. The edges are the host's own, at Γ and at Γ, and each is the mean of any states that the dopant splits, at one k-point of the cell. Its own states, a split-off one or another valley may lie further into the gap."], "members": [{"member": "C", "note": "It lowers its site's symmetry to the point group m. Another site or form lies close, and the other methods might prefer it. In r²SCAN, TASK and LAK it has a moment. In r²SCAN a band edge isn't well defined. In TASK and LAK other states lie between the host's edges, so the cell's own gap is narrower.", "TASK": -0.192, "LAK": -0.143}, {"member": "Si", "note": "It lowers its site's symmetry to the point group m. Another site or form lies close, and the other methods might prefer it. In r²SCAN, TASK and LAK it has a moment. In r²SCAN, TASK and LAK other states lie between the host's edges, so the cell's own gap is narrower.", "r²SCAN": 0.013, "TASK": -0.001, "LAK": 0.006}, {"member": "Ge", "note": "In r²SCAN, TASK and LAK it has a moment. In r²SCAN, TASK and LAK a band edge isn't well defined."}, {"member": "Sn", "note": "In r²SCAN, TASK and LAK it has a moment. In r²SCAN, TASK and LAK a band edge isn't well defined."}], "agreement": {"margin": 0.01, "all methods": {"on_each_member's_sign": {"agree": 1, "disagree": 0, "too_close_to_tell": 1}, "on_each_pair's_order": {"agree": 1, "disagree": 0}}, "LAK against TASK": {"on_each_member's_sign": {"agree": 1, "disagree": 0, "too_close_to_tell": 1}, "on_each_pair's_order": {"agree": 1, "disagree": 0}, "mean_difference": 0.028, "mean_absolute_difference_as_percent_of_the_mean_size": 29.0, "mean_absolute_difference_in_changes_between_members_as_percent_of_their_mean_size": 22.0}}}, {"quantity": "the change in the gap once the lattice is free, in eV", "methods_and_checks": ["Plane-wave PAW calculations in VASP 6.6.1 (our patched build) of ordered supercells with the undoped lattice, on r²SCAN's structures (with rVV10 in a layered host), with no spin–orbit coupling. Our own script unfolds their bands onto the host's. None of these functionals has the carriers' dynamical screening, which narrows a real doped crystal's gap, and only the hybrid has part of their exchange. The gap's narrowing by carriers missed our check: for Si in β-Ga₂O₃ and Zn in GaAs, HSE06 gave only about 12% of that inferred from measurements, and the meta-GGAs about 5%. For 11 isovalent dopants in tetrahedral hosts and In₂O₃, HSE06's change of gap, with the lattice free, always had the measured sign, and a median error of 0.02 eV, or 18% (15 to 34% in the meta-GGAs). It missed our check on the differences between one host's dopants. The array's shape matters. For 147 dopants in two shapes of cell, scaled to one concentration, r²SCAN's change of gap differed by a median of 0.012 eV (28% of it), and for one in ten by over 0.04 eV, or more than its own size. The edges are the host's own, at Γ and at Γ, and each is the mean of any states that the dopant splits, at one k-point of the cell. Its own states, a split-off one or another valley may lie further into the gap. To that is added the undoped host's change of gap, in r²SCAN, under the strain that would free the doped cell."], "members": [{"member": "C", "note": "It lowers its site's symmetry to the point group m. Another site or form lies close, and the other methods might prefer it. In r²SCAN, TASK and LAK it has a moment. In r²SCAN a band edge isn't well defined. In TASK and LAK other states lie between the host's edges, so the cell's own gap is narrower.", "TASK": -0.166, "LAK": -0.117}, {"member": "Si", "note": "It lowers its site's symmetry to the point group m. Another site or form lies close, and the other methods might prefer it. In r²SCAN, TASK and LAK it has a moment. In r²SCAN, TASK and LAK other states lie between the host's edges, so the cell's own gap is narrower.", "r²SCAN": 0.033, "TASK": 0.018, "LAK": 0.026}, {"member": "Ge", "note": "In r²SCAN, TASK and LAK it has a moment. In r²SCAN, TASK and LAK a band edge isn't well defined."}, {"member": "Sn", "note": "In r²SCAN, TASK and LAK it has a moment. In r²SCAN, TASK and LAK a band edge isn't well defined."}], "agreement": {"margin": 0.01, "all methods": {"on_each_member's_sign": {"agree": 2, "disagree": 0}, "on_each_pair's_order": {"agree": 1, "disagree": 0}}, "LAK against TASK": {"on_each_member's_sign": {"agree": 2, "disagree": 0}, "on_each_pair's_order": {"agree": 1, "disagree": 0}, "mean_difference": 0.0285, "mean_absolute_difference_as_percent_of_the_mean_size": 31.0, "mean_absolute_difference_in_changes_between_members_as_percent_of_their_mean_size": 22.3}}}, {"quantity": "the lattice's mean linear strain over the dopants' density, in Å³", "methods_and_checks": ["r²SCAN in VASP 6.6.1 (our patched build): the stress of an ordered supercell, relaxed at the undoped lattice, over the host's stiffness. Against measured lattices, for 17 dopants in Si, Ge, diamond, GaAs, GaSb and two oxides, the median error in the strain over the dopants' density was 0.25 Å³, or 9%, with every sign right, which passed our check. In those oxides, Nb's in SrTiO₃ was 1% too large, and Sn's in In₂O₃ 37% too small. It has no layered host."], "members": [{"member": "C", "note": "It lowers its site's symmetry to the point group m. Another site or form lies close, and the other methods might prefer it. In r²SCAN, TASK and LAK it has a moment. In r²SCAN a band edge isn't well defined. In TASK and LAK other states lie between the host's edges, so the cell's own gap is narrower.", "r²SCAN": -2.04}, {"member": "Si", "note": "It lowers its site's symmetry to the point group m. Another site or form lies close, and the other methods might prefer it. In r²SCAN, TASK and LAK it has a moment. In r²SCAN, TASK and LAK other states lie between the host's edges, so the cell's own gap is narrower.", "r²SCAN": -0.44}, {"member": "Ge", "note": "In r²SCAN, TASK and LAK it has a moment. In r²SCAN, TASK and LAK a band edge isn't well defined.", "r²SCAN": 2.09}, {"member": "Sn", "note": "In r²SCAN, TASK and LAK it has a moment. In r²SCAN, TASK and LAK a band edge isn't well defined.", "r²SCAN": 3.95}]}]}